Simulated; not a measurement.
{"property": "adsorption energy", "adsorbate": "AuMe3(PMe3)", "adsorbate_name": "trimethyl(trimethylphosphine)gold", "adsorbate_formula": "C6H18AuP", "surface": "bare Cu(111)", "series": ["Adsorption of AuMe3(PMe3) on the metals, nitrides and oxides that meet in selective deposition, changing the surface"], "definition": "The energy of the slab with one adsorbate, less those of the relaxed clean slab and the free adsorbate, so that a negative one means binding. It has no zero-point, thermal or spin–orbit term.", "method": "Plane-wave PAW DFT, with a dipole correction and Gaussian smearing of 0.2 eV, extrapolated to none. r²SCAN+rVV10 relaxed the slabs at a cutoff of 570 eV with a shifted 2×2 mesh, and their energies are single points with a shifted 3×3 mesh. rev-vdW-DF2 and vdW-DF2 each relaxed the lowest structure and its references again, with no search of its own (so a looser form may be lower in it) and with the slab scaled to its own lattice, at 510 eV (570 for vdW-DF2). The free adsorbate is in a box, at Γ with 0.01 eV of smearing, relaxed from a conformer that the learned potential OrbMol chose. The DFT code's cutoffs are the middle of a smooth edge, and its single points have its search for lower electronic states. The slab's runs have no spin.", "slab": "The slab was cut from the bulk crystal, with 4 atomic layers. The lowest 2 are held at the bulk's places. Its pattern was then repeated in a wider cell. Its cell has 108 Cu, and one adsorbate on one side, which is 0.67 per nm².", "search": "The learned potential PET-MAD with D3 and another learned potential proposed poses from 240 starts and 48 further moves. DFT took a few steps in 10 trials, and went on to relax 4. The search was for the whole molecule, and didn't look for its reactions, whose products may lie much lower. Starts were put in contact, so a barrier may lie between the gas and a structure here.", "known_errors": "Against 16 measured energies of NH₃ and small organic molecules on Cu, Ag, Au and Pt, r²SCAN+rVV10 failed our check. It missed them by 0.22 eV on average (31% of their mean), always binding too strongly, and changes between like cases by 0.22 eV (42%). The other methods' errors in the energies were 11% in rev-vdW-DF2, 34% in vdW-DF2 and 55% in RPBE (4 cases). None of those adsorbates had Au or P. Against the RPA on its own structures, on Cu, Ru, Mo and TiN, r²SCAN+rVV10 bound molecules more strongly by 0.42 eV on average (44%, in 38 cases), and atoms and radicals by 0.45 eV (12%, in 17). rev-vdW-DF2 did so by 21% and 13%. In 70 random cases, two searches that were at least as thorough as this one differed by over 0.05 eV in five (by up to 1.2 eV, or about 50%), and in a sixth only one of them found a minimum with the molecule whole. So a lower structure is missed in a few per cent or more. In 25 cases, 1.3 to 2 times the area moved the energy by 0.02 eV on average (1%), and 0.19 at most. On ten metallic faces two more held layers moved CO's and O's energies by 0.06 eV on average (2%), and by 0.13 at most.", "adsorption_energy_eV": {"r²SCAN+rVV10": -1.29, "rev-vdW-DF2": -0.94, "vdW-DF2": -0.75}, "agreement": "The 3 functionals agree on the sign. They span 0.54 eV, or 42% of r²SCAN+rVV10's value.", "log10_of_the_desorption_rate_per_s": {"about": "Only an estimate, which takes the binding energy for the barrier. Its prefactor of 1e16 per second is assumed, and could be off by two or three powers of ten. Each 0.1 eV of error in the energy is about another, and r²SCAN+rVV10 mostly binds too strongly, so the true rate is probably higher, and may lie outside the range. A reaction may come first.", "150 °C": {"r²SCAN+rVV10": 1, "range_over_the_functionals": [1, 7]}, "300 °C": {"r²SCAN+rVV10": 5, "range_over_the_functionals": [5, 9]}}, "in_r²SCAN+rVV10": {"geometry": {"about": "A bond here is a distance within 0.4 Å of the sum of two covalent radii, or 0.3 Å with H.", "binding": "Its Au is bonded to 1 Cu of the surface.", "bonds_to_the_surface": {"adsorbate Au (which had bonds to 3 C and 1 P) to surface Cu": {"ang": [2.97], "bond_index_ICOBI": [0.04]}}, "height_of_its_lowest_C_over_the_outermost_Cu_ang": 2.83, "its_most_changed_bonds_free_and_adsorbed_ang": {"Au–P": [[2.323, 2.358]], "Au–C": [[2.074, 2.089], [2.117, 2.129], [2.124, 2.132]]}, "largest_move_in_the_slab_but_for_H_ang": {"Cu": 0.05}, "shortest_distance_to_its_periodic_images_ang": 6.37}, "parts_of_the_energy_eV": {"straining_the_slab": 0.02, "straining_the_adsorbate": 0.2, "between_its_periodic_images_without_the_slab": -0.01, "joining_the_two_in_those_shapes": -1.5}, "rVV10's_term_within_the_whole_eV": -0.8, "bader_charges_e": {"net_on_the_adsorbate's_atoms": -0.05, "at_its_closest_bonds_before_and_after": {"adsorbate Au (which had bonds to 3 C and 1 P)": [0.33, 0.27], "surface Cu": [-0.03, 0.04]}}, "dipole_of_the_free_adsorbate_debye": 5.41, "work_function_clean_and_covered_eV": [4.94, 3.82], "d_band_centre_of_the_clean_site_from_the_fermi_level_eV": {"Cu": -2.6}, "other_relaxed_structures": [{"binding": "Its Au is near enough to the surface's Cu for a long or partial bond.", "closest_bonds": ["adsorbate Au (which had bonds to 3 C and 1 P) to surface Cu, 3.10 Å"], "energy_from_the_same_zero_eV": -1.27}], "structure": {"about": "In Å, from the slab's nearest atom, with z along the outward normal.", "cell_ang": [[13.081, 0.0, 0.0], [-6.541, 11.329, 0.0], [0.0, 0.0, 30.0]], "adsorbate": ["Au 0.95 2.43 2.85", "C 2.11 4.22 2.99", "H 3.04 4.18 2.42", "H 2.38 4.37 4.05", "H 1.54 5.09 2.66", "C -0.77 3.61 2.82", "H -0.61 4.60 2.39", "H -1.03 3.72 3.88", "H -1.62 3.12 2.32", "C -0.28 0.70 2.97", "H 0.10 -0.14 2.38", "H -0.33 0.37 4.01", "H -1.30 0.92 2.64", "C 4.47 1.77 3.43", "P 2.78 1.19 3.68", "C 2.87 -0.60 3.43", "C 2.56 1.34 5.49", "H 4.55 2.83 3.66", "H 5.16 1.21 4.07", "H 4.76 1.63 2.39", "H 3.12 -0.81 2.39", "H 1.90 -1.06 3.64", "H 3.63 -1.04 4.08", "H 3.35 0.80 6.01", "H 1.59 0.92 5.77", "H 2.58 2.39 5.77"], "nearest_atoms_of_the_slab": ["Cu 0.00 0.00 0.00", "Cu -2.20 3.79 -0.03", "Cu 0.00 5.07 -0.03", "Cu 2.18 3.79 0.02", "Cu 4.37 2.52 -0.03", "Cu 2.18 -1.26 -0.03", "Cu -2.20 1.26 -0.03", "Cu 4.36 0.01 -0.03", "Cu 0.01 2.53 0.04", "Cu 4.37 5.05 -0.02", "Cu 6.54 1.27 -0.02", "Cu 2.18 6.32 -0.02", "Cu 4.36 -2.51 -0.01", "Cu 2.19 1.26 0.01", "Cu -2.19 6.31 -0.02", "Cu 0.00 -2.51 -0.01", "Cu -2.19 -1.25 -0.01", "Cu -4.37 2.53 -0.01", "Cu 6.54 3.79 -0.01", "Cu 0.00 7.57 -0.01"]}}, "as_the_other_functionals_relaxed_it": {"rev-vdW-DF2": {"lattice_longer_by_percent": 1.3, "binding": "Its Au is near enough to the surface's Cu for a long or partial bond.", "distance_from_its_Au_to_Cu_ang": 3.08}, "vdW-DF2": {"lattice_longer_by_percent": 5.4, "binding": "No atom of it is within bonding distance of the surface, and it has no ordinary hydrogen bond.", "distance_from_its_Au_to_Cu_ang": 3.62}}, "orbital_levels_from_the_vacuum_eV": {"about": "An empty level within 1.2 eV of the vacuum is left out.", "r²SCAN+rVV10": {"free_adsorbate": {"highest_filled": -5.24}}}, "runs_below": "They are those on the slab with its adsorbate, and any that ran out of memory. The references' had like inputs, and are left out with their warnings. The first steps were stopped after six on purpose, which the DFT code can call a failure.", "run_times": ["run in the DFT code that needed more memory, 2 runs: 64 to 227 s each on 8 vCPUs (AMD EPYC).", "relaxations with a learned potential, and not DFT (134 atoms): 38 s on one shared H100.", "search for poses with the learned potential PET-MAD-S 1.6.0 and D3 (134 atoms): 1,949 s on 16 vCPUs (AMD EPYC).", "r²SCAN+rVV10 first steps from several poses in the DFT code, 3 runs (134 atoms): 1,819 to 3,297 s each on 8 vCPUs (AMD EPYC).", "r²SCAN+rVV10 relaxation, 4 runs (134 atoms): 275 to 1,557 s each on 8 vCPUs (AMD EPYC, Intel Xeon).", "r²SCAN+rVV10 single point, 3 runs (134 atoms): 435 to 1,471 s each on 16 vCPUs (AMD EPYC).", "rev-vdW-DF2 relaxation (134 atoms): 834 s on 8 vCPUs (AMD EPYC).", "rev-vdW-DF2 single point (134 atoms): 165 s on 16 vCPUs (AMD EPYC).", "vdW-DF2 relaxation (134 atoms): 543 s on 16 vCPUs (AMD EPYC).", "vdW-DF2 single point (134 atoms): 109 s on 32 vCPUs (AMD EPYC)."]}